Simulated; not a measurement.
{"material": "amorphous Hf₂Si₂O₅N₂", "defect": "Zn in place of Si", "method": "These results are calculated by density functional theory, in the hybrid HSE06 unless a key names another functional. The film is modelled by 6 periodic cells, with no surface, which were chosen from 12 for a low energy, a wide gap and few dangling bonds. First the learned potential PET-MAD-S 1.6 quenched them from the melt at about 70 K/ps, with springs to keep hot anions from pairing. r²SCAN then aged each by keeping whichever of over 100 local disturbances lowered it, and r²SCAN+rVV10 relaxed it to zero stress. Plain r²SCAN then relaxed its atoms once more. Each site is a random Si atom of a cell. The film only relaxes about the defect, and isn't melted or annealed with it, so an impurity that was there during growth may be bonded otherwise. Our plane-wave PAW DFT code relaxed each charge at fixed volume and spin, first in r²SCAN (500 eV) from distorted starts and from the neighbouring charges' structures, and then in HSE06 (450 eV) from the best of those, at Γ. Spin–orbit coupling and zero-point motion are left out. Charged cells have Kumagai and Oba's correction, and vertical levels that of Gake et al., both in our own code, with the film's dielectric constants from perturbation theory in r²SCAN, at Γ in one to three of its cells.", "known_error": "In our tests, mostly on vacancies, H and main-group guests in oxides and nitrides, a site's thermodynamic level in HSE06 moved by 0.05 eV in VASP at the same structures (root mean square), by 0.2 in a cell four times as large, and by 0.2 with 60% more starts, which moved a mean of six sites by 0.1. Most hardly moved, and a few by 1 eV or more. Those starts moved HSE06's vertical levels by 0.4 eV, and formation energies in both HSE06 and r²SCAN by 0.2, apart from two sites in Si₃N₄. Where we compared them, HSE06's gaps of such cells lay from about 1.5 eV under measured ones (SiO₂ and AlN) to about 1 over (Nb₂O₅), so whether a level near an edge is in a real film's gap isn't settled.", "check_against_measurements": "We found no measured level of an identified defect in an amorphous nitride. In HSE06, eleven vertical levels in amorphous oxides were 0.9 eV from measured absorption, photoemission and detrapping energies (root mean square), which misses our bar of 0.6, though an absorption also has the attraction that these leave out. The error in a change was 1.2 eV, against 2.1 for predicting none. HSE06's thermodynamic levels in two silicate glasses failed against redox potentials in melts: under 80% of pairs were in order, and changes were worse than predicting none. A melt compensates each charge and these cells don't, and the errors follow the defect's charge, by about 1 eV for each unit.", "definitions": "A level is the Fermi level at which two relaxed charges are equal in energy, whatever barrier lies between them. A vertical level keeps the atoms of its first charge, and has no attraction between electron and hole. Each method's edges are its own highest filled and lowest empty levels of the same cell with nothing added. They can be tail states, and they and the film's own traps can lie on the miscoordinated atoms that a fast quench leaves. U is the level at which a charge gains an electron less that at which it loses one. It is given only at sites where every carrier is on or beside the defect, and the spin on the Zn changes in both steps with no bond between anions made or broken, so its mean needn't be the difference of the mean levels. A carrier counts as spread if under about half of it lies in a sphere of 15 atoms' volume. So small a cell can't hold a shallow, hydrogen-like state. A state with no unpaired electron is spin-restricted. Each method has its own state of each charge, which is the lowest that it found, except that one with a spread carrier has to be 0.7 eV lower to count, and one with a carrier trapped elsewhere 0.5 eV. Charges that weren't tried can be lower, as the film itself can trap further carriers. A bond is any contact within 0.45 Å of the covalent radii's sum that no third atom bridges at over 80°. Formation energies have the Fermi level at the method's own valence edge, and exchange atoms with hcp Zn and Si. They leave out what the glass itself gained, where undoing the defect shows a gain. If the Zn held all the change, its formal valence would be the charge plus 4. An atom's spin or share is that in its Voronoi cell.", "charges_tried": ["0", "−1", "−2"], "site": "6 of 6", "place_angstrom": [6.04, 4.7, 7.55], "bonds_of_the_Si_that_was_there_in_r2scan": "O at 1.61, O at 1.65, O at 1.66, N at 1.71 Å", "the_host_cells_atoms_by_number_of_bonds_in_r2scan": {"Hf": {"5": 5, "6": 11, "7": 4}, "N": {"3": 12, "4": 8}, "O": {"2": 18, "3": 31, "4": 1}, "Si": {"4": 18, "5": 2}}, "structure_before_relaxing_made_from_the_r2scan_host": {"lattice_angstrom": [[11.024, -0.077, -0.093], [-0.079, 11.324, 0.432], [-0.09, 0.417, 10.899]], "positions_angstrom": {"Hf1": [6.09, 1.53, 8.98], "Hf2": [8.43, 10.49, 3.09], "Hf3": [1.58, 3.59, 2.9], "Hf4": [5.06, 10.51, 1.46], "Hf5": [4.3, 9.34, 9.01], "Hf6": [10.62, 0.95, 1.78], "Hf7": [9.83, 2.17, 5.11], "Hf8": [8.04, 10.81, 10.85], "Hf9": [10.64, 4.67, 10.72], "Hf10": [9.04, 4.27, 2.69], "Hf11": [8.97, 3.08, 8.25], "Hf12": [4.2, 6.08, 1.06], "Hf13": [1.22, 7.35, 8.74], "Hf14": [5.39, 2.86, 1.69], "Hf15": [4.66, 0.62, 5.71], "Hf16": [7.58, 7.58, 1.77], "Hf17": [5.88, 6.02, 4.32], "Hf18": [6.83, 9.03, 6.54], "Hf19": [0.62, 0.16, 7.28], "Hf20": [3.32, 4.26, 9.53], "N21": [4.47, 4.18, 0.36], "N22": [9.35, 8.42, 0.52], "N23": [6.38, 4.64, 5.89], "N24": [2.34, 3.89, 4.8], "N25": [6.11, 8.58, 8.34], "N26": [2.77, 8.55, 7.94], "N27": [10.35, 4.59, 8.78], "N28": [3.22, 1.87, 6.71], "N29": [10.28, 10.21, 2.36], "N30": [0.1, 7.03, 10.56], "N31": [4.55, 11.36, 8.29], "N32": [3.53, 11.46, 4.35], "N33": [8.59, 0.63, 0.89], "N34": [2.95, 11.33, 1.57], "N35": [6.99, 7.4, 5.27], "N36": [7.08, 9.57, 1.71], "N37": [0.62, 6.29, 7.1], "N38": [1.99, 0.59, 9.16], "N39": [8.11, 6.02, 3.23], "N40": [8.09, 1.12, 8.86], "O41": [8.86, 3.36, 10.31], "O42": [8.59, 8.53, 3.56], "O43": [5.82, 3.94, 3.45], "O44": [9.76, 11.42, 6.86], "O45": [5.31, 10.02, 5.45], "O46": [4.89, 7.45, 10.23], "O47": [0.99, 9.53, 0.45], "O48": [0.25, 1.16, 10.98], "O49": [2.34, 5.95, 9.48], "O50": [0.98, 5.07, 1.56], "O51": [7.14, -0.26, 6.49], "O52": [7.63, 3.17, 1.69], "O53": [4.08, 6.22, 5.09], "O54": [8.42, 1.95, 6.56], "O55": [4.57, 9.25, 2.95], "O56": [1.57, 3.82, 7.44], "O57": [10.68, 3.61, 3.78], "O58": [8.69, 10.21, 8.87], "O59": [9.91, 6.76, 5.06], "O60": [10.83, 1.75, 8.39], "O61": [9.41, 0.84, 3.57], "O62": [9.27, 7.57, 8.9], "O63": [6.63, 5.94, 8.47], "O64": [1.45, 6.4, 4.51], "O65": [0.75, 8.58, 5.9], "O66": [3.11, 8.83, 5.13], "O67": [4.48, 4.62, 7.97], "O68": [5.93, 1.95, 5.16], "O69": [1.47, 3.31, 10.19], "O70": [11.08, 9.4, 8.26], "O71": [7.42, 7.37, 10.6], "O72": [0.76, 1.85, 5.85], "O73": [6.83, 3.38, 8.17], "O74": [10.47, 2.99, 1.45], "O75": [3.44, 2.48, 2.37], "O76": [6.36, 2.54, 10.73], "O77": [8.83, 8.86, 6.69], "O78": [1.34, 1.47, 2.88], "O79": [6.04, 11.15, 10.55], "O80": [9.16, 5.91, 11.56], "O81": [8.17, 3.26, 4.29], "O82": [3.55, 10.05, 10.79], "O83": [10.08, 3.82, 6.45], "O84": [5.72, 6.71, 2.21], "O85": [4.07, 2.23, 9.29], "O86": [0.35, 7.68, 2.18], "O87": [5.6, 0.86, 1.91], "O88": [3.16, 5.25, 2.84], "O89": [2.58, 7.16, 0.89], "O90": [2.0, 10.73, 6.64], "Si91": [8.4, 0.37, 7.3], "Si92": [9.38, 7.33, 10.55], "Si93": [3.4, 1.16, 8.24], "Si94": [4.08, 9.84, 4.34], "Si95": [0.16, 4.71, 7.44], "Si96": [0.42, 7.02, 5.6], "Si97": [2.19, 9.13, 6.43], "Si98": [2.03, 2.91, 6.14], "Si99": [2.28, 10.51, 0.27], "Si100": [2.82, 5.51, 4.44], "Si101": [0.88, 1.87, 9.71], "Si102": [1.08, 6.67, 1.13], "Si103": [9.5, 8.98, 8.13], "Si104": [6.31, 7.25, 9.37], "Si105": [10.78, 8.97, 1.37], "Si106": [2.92, 0.9, 2.57], "Si107": [7.98, 2.14, 0.44], "Si108": [8.48, 7.16, 4.46], "Si109": [6.6, 3.36, 4.82], "Zn110": [6.04, 4.7, 7.55]}}, "gap_in_hse06_ev": 4.27, "gap_in_r2scan_ev": 3.34, "levels": [{"charges": "0/−1", "above_valence_edge_in_hse06_ev": 1.81, "below_conduction_edge_in_hse06_ev": 2.46, "above_valence_edge_in_r2scan_ev": 1.0, "notes_on_hse06": ["Here the spin changes on the atoms beside the Zn, and hardly on the Zn itself."]}, {"charges": "−1/−2", "above_valence_edge_in_hse06_ev": 1.73, "below_conduction_edge_in_hse06_ev": 2.54, "above_valence_edge_in_r2scan_ev": 1.18, "notes_on_hse06": ["Here the spin changes on the atoms beside the Zn, and hardly on the Zn itself."]}, {"charges": "0/−2", "above_valence_edge_in_hse06_ev": 1.77, "below_conduction_edge_in_hse06_ev": 2.5, "above_valence_edge_in_r2scan_ev": 1.09}], "vertical_levels": [{"from_charge": "−1", "to_charge": "−2", "above_valence_edge_in_hse06_ev": 2.89, "below_conduction_edge_in_hse06_ev": 1.38}, {"from_charge": "−2", "to_charge": "−1", "above_valence_edge_in_hse06_ev": 0.74, "below_conduction_edge_in_hse06_ev": 3.53}], "states_in_hse06": [{"charge": "0", "unpaired_electrons": 0, "carriers": "on or beside the defect", "lowest_of_the_charges_tried_at_fermi_levels": "below 1.77 eV", "formation_energy_in_r2scan_ev": 6.75, "bonds_of_the_added_Zn": "O at 1.87, O at 1.88, N at 2.00, O at 2.02 Å", "new_bonds_between_anions": ["N23–N35 at 1.50 Å"], "other_minima": [{"uncorrected_energy_over_this_in_hse06_ev": 0.91, "unpaired_electrons": 2, "carriers": "some trapped elsewhere in the film"}], "unpaired_electrons_tried_in_either_method": [0, 2], "starts": {"HSE06": 3, "r²SCAN": 15}, "largest_force_ev_per_angstrom": 0.026, "relaxed_positions_of_atoms_that_moved_over_0.15_angstrom": {"Hf2": [8.36, 10.48, 3.25], "Hf3": [1.46, 3.48, 2.81], "Hf7": [9.78, 2.3, 5.03], "Hf9": [11.02, 4.71, 10.54], "Hf10": [9.13, 4.39, 2.44], "Hf15": [4.68, 0.83, 5.69], "Hf17": [5.32, 5.99, 4.09], "N23": [6.55, 5.16, 5.63], "N24": [2.26, 3.8, 4.7], "N29": [10.18, 10.13, 2.53], "N30": [0.23, 7.12, 10.65], "N35": [6.96, 6.58, 5.37], "N39": [8.36, 6.2, 2.99], "O42": [7.97, 8.64, 4.27], "O44": [9.81, 11.07, 6.97], "O45": [5.4, 10.19, 5.43], "O46": [4.74, 7.54, 10.15], "O48": [0.11, 1.02, 10.93], "O49": [1.89, 5.63, 9.66], "O50": [1.17, 5.14, 1.66], "O51": [7.27, -0.43, 6.51], "O53": [3.87, 6.06, 5.41], "O54": [8.6, 1.75, 6.55], "O56": [1.42, 3.85, 7.31], "O58": [8.73, 10.09, 8.98], "O62": [9.22, 7.48, 9.09], "O63": [6.7, 5.89, 8.9], "O64": [1.32, 6.31, 4.52], "O66": [3.27, 8.85, 5.16], "O67": [4.13, 4.73, 8.01], "O68": [5.9, 2.37, 5.33], "O69": [1.42, 3.14, 10.17], "O70": [11.11, 9.15, 8.32], "O71": [7.17, 7.66, 10.72], "O73": [6.87, 3.18, 8.03], "O74": [10.7, 3.01, 1.35], "O77": [8.77, 8.59, 6.86], "O80": [9.29, 5.85, 11.46], "O81": [8.18, 3.41, 4.19], "O83": [9.94, 3.9, 6.39], "O88": [3.43, 5.53, 3.03], "Si91": [8.5, 0.21, 7.37], "Si92": [9.57, 7.31, 10.67], "Si100": [2.68, 5.45, 4.53], "Si101": [0.8, 1.73, 9.7], "Si102": [1.18, 6.73, 1.23], "Si103": [9.5, 8.84, 8.25], "Si108": [8.39, 7.01, 4.47], "Si109": [6.68, 3.66, 4.73], "Zn110": [5.92, 4.89, 7.51]}}, {"charge": "−1", "unpaired_electrons": 1, "carriers": "on or beside the defect", "formation_energy_in_r2scan_ev": 7.75, "correction_included_in_hse06_ev": 0.12, "bonds_of_the_added_Zn": "O at 1.87, O at 1.88, N at 1.94, O at 2.01 Å", "atoms_with_most_spin": [{"atom": "N23", "spin": 0.82, "from_the_added_atom_angstrom": 1.9, "bonds": "Si at 1.70, Zn at 1.94, Hf at 2.13 Å"}], "unpaired_electrons_tried_in_either_method": [1], "starts": {"HSE06": 3, "r²SCAN": 9}, "largest_force_ev_per_angstrom": 0.022, "relaxed_positions_of_atoms_that_moved_over_0.15_angstrom": {"Hf9": [10.88, 4.73, 10.57], "Hf10": [9.09, 4.35, 2.51], "N23": [6.41, 4.57, 5.68], "O44": [9.8, 11.2, 6.92], "O46": [4.89, 7.56, 10.34], "O48": [0.13, 1.04, 10.9], "O49": [1.83, 5.67, 9.67], "O53": [4.16, 6.08, 5.11], "O54": [8.55, 1.82, 6.54], "O56": [1.43, 3.84, 7.36], "O63": [6.69, 5.88, 8.9], "O67": [4.09, 4.84, 8.0], "O71": [7.42, 7.52, 10.74], "O73": [6.84, 3.18, 8.09], "O74": [10.64, 3.04, 1.35], "Si109": [6.59, 3.26, 4.61], "Zn110": [5.9, 4.86, 7.53]}}, {"charge": "−2", "unpaired_electrons": 0, "lowest_of_the_charges_tried_at_fermi_levels": "above 1.77 eV", "formation_energy_in_r2scan_ev": 8.93, "correction_included_in_hse06_ev": 0.52, "bonds_of_the_added_Zn": "O at 1.90, N at 1.91, O at 1.91, O at 2.03 Å", "unpaired_electrons_tried_in_either_method": [0], "starts": {"HSE06": 1, "r²SCAN": 7}, "largest_force_ev_per_angstrom": 0.026, "relaxed_positions_of_atoms_that_moved_over_0.15_angstrom": {"Hf9": [10.86, 4.73, 10.57], "Hf10": [9.07, 4.34, 2.52], "N23": [6.51, 4.6, 5.65], "N27": [10.21, 4.62, 8.72], "O43": [5.8, 3.9, 3.28], "O44": [9.79, 11.2, 6.93], "O46": [4.88, 7.56, 10.35], "O48": [0.15, 1.05, 10.91], "O49": [1.83, 5.67, 9.66], "O54": [8.55, 1.83, 6.53], "O56": [1.44, 3.83, 7.37], "O63": [6.68, 5.87, 8.9], "O67": [4.11, 4.87, 8.02], "O71": [7.41, 7.53, 10.75], "O73": [6.81, 3.17, 8.1], "O74": [10.62, 3.03, 1.34], "O81": [8.16, 3.18, 4.1], "Si109": [6.6, 3.32, 4.64], "Zn110": [5.92, 4.87, 7.45]}}]}